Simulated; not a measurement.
{"formula": "CaVF7", "space_group": "P2_1/m", "property": "Seebeck coefficient against doping and temperature", "of": {"carriers": "electrons"}, "method": {"name": "Boltzmann equation at a constant relaxation time, on HSE06's bands with spin–orbit coupling, as our own script fitted them to its levels and r²SCAN's", "program": "The DFT code and BoltzTraP2 26.3.1", "known_error": "In our only tests with gaps over 1 eV in r²SCAN, on three oxides and TiCoSb, whose gaps reach 2.2 eV, it fell short of all 14 measured coefficients, typically by a third."}, "notes": ["BoltzTraP2 interpolated the bands from 57 k-points that symmetry leaves distinct, and misses further points near the edges by about 2 meV.", "Each mass is that of one parabolic band with as many electrons and the same conductivity or Seebeck coefficient.", "The values without an axis are for grains of all orientations side by side. In so low a symmetry the axes are the conductivity's principal ones, which are found anew at each doping and temperature.", "While one sign of carrier conducts, the coefficient depends on how the relaxation time changes with energy, and not on its length. The second set of values has scattering in proportion to the density of states, which in doped crystals missed measurements by more, nearly always falling short, and sometimes had the wrong sign.", "Doping only moves the Fermi level in the static crystal's bands, which is crude at 10²¹ per cm³. Phonon drag and polarons are left out, and whether the crystal can be so doped or so heated isn't calculated.", "The remaining notes are on the crystal's structure and ground state.", "The gap of a halide in r²SCAN is typically 25 to 35% too narrow, by our tests."], "caution": "Some of these results are doubtful; see the notes after them.", "values": {"net_doping_per_cm3": [1e+18, 1e+19, 1e+20, 1e+21], "seebeck_coefficient_microvolt_per_K": {"300 K": [-802, -604, -406, -214], "600 K": [-859, -660, -462, -263], "900 K": [-878, -679, -481, -281]}, "seebeck_coefficient_with_scattering_by_density_of_states_microvolt_per_K": {"300 K": [-708, -510, -313, -130], "600 K": [-810, -611, -413, -217], "900 K": [-848, -649, -451, -252]}, "seebeck_coefficient_by_axis_microvolt_per_K": {"best conducting": {"300 K": [-786, -588, -390, -223], "600 K": [-862, -663, -465, -266], "900 K": [-879, -681, -482, -282]}, "second": {"300 K": [-811, -613, -415, -197], "600 K": [-850, -652, -454, -255], "900 K": [-874, -676, -477, -278]}, "third": {"300 K": [-815, -616, -419, -229], "600 K": [-865, -667, -468, -269], "900 K": [-881, -682, -484, -283]}}, "conductivity_over_relaxation_time_1e18_per_ohm_m_s": {"300 K": [0.0017, 0.017, 0.17, 1.5], "600 K": [0.00089, 0.0089, 0.088, 0.84], "900 K": [0.00058, 0.0058, 0.058, 0.56]}, "conductivity_over_relaxation_time_by_axis_1e18_per_ohm_m_s": {"best conducting": {"300 K": [0.002, 0.02, 0.2, 1.8], "600 K": [0.0011, 0.011, 0.11, 1.0], "900 K": [0.00072, 0.0072, 0.072, 0.69]}, "second": {"300 K": [0.002, 0.02, 0.2, 1.8], "600 K": [0.00095, 0.0095, 0.095, 0.89], "900 K": [0.00061, 0.0061, 0.061, 0.58]}, "third": {"300 K": [0.0011, 0.011, 0.11, 1.0], "600 K": [0.00062, 0.0062, 0.062, 0.59], "900 K": [0.00042, 0.0042, 0.042, 0.4]}}, "fermi_level_above_the_conduction_band_bottom_eV": {"300 K": [-0.18, -0.12, -0.06, 0.0], "600 K": [-0.43, -0.31, -0.19, -0.07], "900 K": [-0.69, -0.51, -0.33, -0.15]}, "conductivity_mass_in_electron_masses": {"300 K": [16, 16, 17, 18], "600 K": [32, 32, 32, 34], "900 K": [48, 48, 48, 50]}, "seebeck_mass_in_electron_masses": {"300 K": [11, 11, 11, 11], "600 K": [8.4, 8.4, 8.4, 8.1], "900 K": [6.5, 6.5, 6.5, 6.3]}, "highest_power_factor_over_relaxation_time_1e10_W_per_m_K2_s": {"300 K": 7.0, "600 K": 5.8, "900 K": 4.4}, "doping_at_that_power_factor_per_cm3": {"300 K": 1e+21, "600 K": 1e+21, "900 K": 1e+21}, "seebeck_coefficient_at_that_power_factor_microvolt_per_K": {"300 K": -214, "600 K": -263, "900 K": -281}, "gap_of_these_bands_eV": 4.42}, "structure": {"cell": {"a": 4.928, "b": 6.145, "c": 7.594, "beta": 109.79}, "sites": [["Ca", "2e", 0.0644, 0.25, 0.3538], ["V", "2e", 0.5268, 0.25, 0.7898], ["F", "2e", 0.2932, 0.25, 0.9162], ["F", "2e", 0.5579, 0.25, 0.5497], ["F", "2e", 0.7847, 0.25, 0.0336], ["F", "4f", 0.214, 0.0518, 0.6427], ["F", "4f", 0.2824, 0.5004, 0.2018]], "relaxed_in": "r²SCAN", "starting_structure": "a guess, made by putting other elements into a known structure and scaling its cell"}, "ground_state": {"method": "r²SCAN", "program": "dft", "energy_above_hull_meV_per_atom": 83, "magnetic_order": "none"}, "notes_on_the_results": {"notes": ["The electrons are so heavy that they may hop rather than move in bands, which the calculation assumes.", "The bands are r²SCAN's, corrected by a fit to HSE06's own levels at 41 k-points. Near the edges the fit misses a point that is left out of it by about 4 meV, on average.", "The bands have a gap of 4.42 eV, against a gap of 2.85 eV in r²SCAN with spin–orbit coupling.", "Within 0.3 eV of their bottom, the conduction bands have minima at Γ (one valley), at the zone-boundary point k = (0.5, 0.5, −0.5) (one valley, 0.04 eV higher), at the zone-boundary point k = (0, 0, 0.5) (one valley, 0.07 eV higher), at a point near k = (0.2, 0.27, 0.37) (4 valleys, 0.14 eV higher) and further off at other points. Here k is in the reciprocal axes of the conventional cell. Valleys with a barrier of under 15 meV between them count as one.", "The highest power factor is sought among the dopings of 10¹⁷ to 10²¹ per cm³ that give the coefficient the carriers' own sign, and leave the Fermi level within 0.5 eV of the gap. At 300, 600 and 900 K it is still rising at one of those limits.", "The remaining notes are on the crystal's structure and ground state.", "The crystal's relaxation moved far from the starting structure."]}, "run_times": {"this_property": ["r²SCAN+SOC single point with band energies, 4 runs (18 atoms, 54 k-points): from 7 s (bands at 4 k-points) to 35 s (bands at 57 k-points) on 16 vCPUs, summing to 82 s.", "Gaussian-process model of a hybrid's correction to the bands, 3 runs: 1 to 3 s each on 4 vCPUs (Intel Xeon), summing to 5 s.", "HSE06+SOC single point with band energies, 3 runs (18 atoms, 24 k-points, light settings): from 58 s (bands at 12 k-points) to 2.1 min (bands at 9 k-points) on 16 vCPUs, summing to 5.0 min.", "BoltzTraP2, band interpolation and Boltzmann transport (18 atoms, 18 bands, 57 irreducible k-points): 8 s on 4 vCPUs (Intel Xeon).", "BoltzTraP2, band interpolation and search for valleys (18 atoms, 18 bands, 57 irreducible k-points): 4 s on 4 vCPUs (Intel Xeon).", "Together these used 1.7 vCPU-hours."]}}